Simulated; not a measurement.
{"step": "Si(CH3)(N(CH3)2)* → N(CH3)2* + SiCH3*", "face": "Mo(110)", "about": "Part of a network of reactions for the thermal atomic layer deposition of Mo on itself. The slab was cut from the crystal at rev-vdW-DF2's lattice (a = 3.149 Å), and is 6.7 Å thick, with its lowest 50% of atoms held. In rev-vdW-DF2's tests of this slab with Cl, CO and an adatom, a finer k-mesh than the energies' moved an energy of adsorption by up to 0.03 eV (1.5%), a wider cell (where the site was the same) by 0.02 eV (0.8%), and more held layers by 0.02 eV (0.9%), where the percentages are of those energies' mean size. ", "method": "Plane-wave PAW DFT in our DFT code. rev-vdW-DF2 made the structures and vibrations, from starts that learned potentials proposed, and r²SCAN+rVV10, optB88-vdW and RPBE are single points on those structures. optB88-vdW is close kin to rev-vdW-DF2, so their agreement shows little, and RPBE has no dispersion, so it binds large fragments too weakly. A star marks what is adsorbed. Each fragment is alone in its cell on a clean face, where a film that grows is crowded and rough. Energies are electronic, with no zero-point energy unless they say so. The slab is Mo64, with its lowest 32 atoms held, in a cell of 1.12 nm² by 25 Å, with a dipole correction. Its k-mesh is 2×2 shifted for structures and 3×3 for energies, which are extrapolated from a Gaussian smearing of 0.2 eV. Each energy had a search for lower electronic states. rev-vdW-DF2's also tested for a magnet, and the other methods have spin only where it found one. Wavenumbers are with the slab held still, so by the reduced mass the stretch of a bond to one of its atoms is too low, by up to about half where that atom is much the lighter. Reactants and products are each at their lowest found, and apart, from runs that aren't among those timed here. Atoms count as bonded within 1.22 times the sum of their covalent radii plus 0.1 Å, and hollows of different stacking aren't told apart.", "search": "The learned potential PET-MAD began 18 scans and 40 guesses with the bonds half made, and refined the lowest, which it also tried at 24 other places. Another learned potential climbed from 32 copies of the lowest tops. DFT tried 2 of the lowest paths, and a lower one may exist. Moves between sites and conformers are taken to be faster than the step. One calculator jumped between all these structures, which is the likely cause of any warning on its trajectory's energy.", "known_errors": ["Against 15 barriers of small molecules on Ru, Rh, Ir and NiAl, derived from measurements (three are those of functionals that match molecular beams, one of them RPBE), the mean absolute error was 0.41 eV (46% of the mean size) in rev-vdW-DF2, 0.50 (55%) in r²SCAN+rVV10, 0.35 (39%) in optB88-vdW and 0.16 (18%) in RPBE. On average rev-vdW-DF2 put the 7 from the gas 0.56 eV (77%) too low, the 5 splittings on the surface 0.29 eV (31%) too low and the 3 recombinations 0.28 eV (22%) too high. In rev-vdW-DF2, 29 differences between them of over 0.2 eV (0.87 on average) were 58% off, and 86% had the right sign. So rev-vdW-DF2 missed our pass mark (0.2 eV and 25%, with differences under 50% off and 85% right in sign). RPBE met it. Trends between faces are barely tested. No measured case had a halogen, a precursor or a large ligand, or was on Mo or a silicide.", "A random 162 steps were searched again on PET-MAD alone, about three times as hard and from another seed. In rev-vdW-DF2 its top was over 0.1 eV lower (about 14% of a typical barrier) in 24, and that much higher in 11. Only 10 of the lower ones were converged saddles that lead to the products, and those were at most 0.5 eV lower.", "As a test of the program alone, VASP made r²SCAN+rVV10 single points on the same structures for 1099 steps of smaller fragments without spin. Its barriers differed from our DFT code's by a mean 0.004 eV (0.6% of their mean size), and by at most 0.03."], "outcome": "The top is a saddle that was converged on DFT's forces, with a negative curvature along its mode. DFT relaxations from its two sides gave the structures before and after it. Those could stop at 0.05 eV/Å, so either may be a shelf and no true minimum.", "top_above_the_reactants_eV": {"rev-vdW-DF2": 0.25, "r²SCAN+rVV10": 0.27, "optB88-vdW": 0.26, "RPBE": 0.24, "range": "0.03 eV, 12% of their mean size (0.02 eV without RPBE)"}, "reaction_energy_eV": {"rev-vdW-DF2": -0.54, "r²SCAN+rVV10": -0.62, "optB88-vdW": -0.52, "RPBE": -0.56, "range": "0.10 eV, 18% of their mean size (0.10 eV without RPBE)", "signs": "agree"}, "rates": {"about": "By transition-state theory, at kT/h over the highest in free energy of the top and the two sides, with no tunnelling, diffusion or count of equivalent paths. Where two fragments meet, a constant is per site, and is to be multiplied by both coverages. The adsorbate's atoms vibrate harmonically on a rigid slab, with imaginary modes and those under 50 cm⁻¹ raised to that, which understates the entropy of what is loosely bound.", "°C": [200, 300, 400], "forward": {"rev-vdW-DF2_zero_point_change_to_the_top_eV": -0.04, "rev-vdW-DF2_prefactor_over_the_top_at_300_°C_per_s": "7.2e+12", "log10_rate_constant_per_s": {"rev-vdW-DF2": [10.6, 11.0, 11.3], "r²SCAN+rVV10": [10.4, 10.9, 11.2], "optB88-vdW": [10.5, 10.9, 11.2], "RPBE": [10.7, 11.1, 11.4], "range": [0.3, 0.2, 0.2], "range_without_RPBE": [0.2, 0.1, 0.1]}}, "backward": {"rev-vdW-DF2_zero_point_change_to_the_top_eV": 0.01, "rev-vdW-DF2_prefactor_over_the_top_at_300_°C_per_s": "1.9e+12", "log10_rate_constant_per_s": {"rev-vdW-DF2": [3.7, 5.2, 6.2], "r²SCAN+rVV10": [2.7, 4.4, 5.6], "optB88-vdW": [3.8, 5.3, 6.4], "RPBE": [3.7, 5.2, 6.3], "range": [1.1, 0.9, 0.8], "range_without_RPBE": [1.1, 0.9, 0.8]}}}, "in_rev-vdW-DF2": {"apart": {"Si(CH3)(N(CH3)2)*": "Si to 4 Mo; N to 1 Mo", "N(CH3)2*": "N to 2 Mo", "SiCH3*": "Si to 4 Mo"}, "along_the_path": {"before": {"eV_against_the_top_on_the_structures_mesh": -0.22, "parting_Si5–N6_Å": 1.9, "bonded": "Si to 4 Mo; N to 1 Mo"}, "top": {"eV_against_the_top_on_the_structures_mesh": 0.0, "parting_Si5–N6_Å": 2.5, "bonded": "Si to 4 Mo; N to 1 Mo"}, "after": {"eV_against_the_top_on_the_structures_mesh": -0.84, "parting_Si5–N6_Å": 3.62, "bonded": "Si to 4 Mo; N to 2 Mo"}}, "at_the_top": {"bonds_to_the_slab_Å": {"Si5–Mo(s)": [2.48, 2.48, 2.69, 2.9], "N6–Mo(s)": [2.08]}, "own_bonds_Å": {"C1–Si5": 1.89, "N6–C7": 1.46, "N6–C11": 1.46}, "bader_charge_e": -0.48, "bader_charges_e": {"C1": -0.7, "Si5": 0.6, "N6": -1.08, "C7": 0.31, "C11": 0.31}, "work_function_eV": {"clean": 4.84, "with_it": 4.13}, "d_band_centre_of_the_bonded_atoms_when_clean_eV": -0.21, "largest_move_of_a_slab_atom_Å": 0.25, "wavenumbers_cm-1": "109i 59 84 94 112 152 171 196 209 232 254 271 290 315 522 687 727 748 903 1008 1048 1084 1120 1181 1209 1363 1380 1392 1393 1398 1415 1419 1434 2824 2828 2897 2899 2940 2947 2949 3021 3027", "structure_Å": "C1 0.00 0.00 3.72; H2 -0.18 -0.97 4.20; H3 -0.89 0.63 3.86; H4 0.86 0.49 4.20; Si5 0.26 -0.18 1.86; N6 2.26 -1.60 2.31; C7 3.27 -0.85 3.05; H8 3.00 -0.78 4.12; H9 3.36 0.18 2.65; H10 4.26 -1.33 2.98; C11 1.88 -2.80 3.05; H12 2.68 -3.57 2.98; H13 0.95 -3.23 2.65; H14 1.74 -2.57 4.12; Mo(s) 2.03 -1.43 0.25; Mo(s) 1.15 1.19 -0.01; Mo(s) -0.74 -1.48 -0.01; Mo(s) -1.60 1.14 0.06"}}, "run_times": ["a search for a fragment's poses with the learned potential PET-MAD (78 atoms): 385 s on 16 vCPUs (Intel Xeon).", "a search for a step's saddles with the learned potential PET-MAD (78 atoms): 1,793 s on 16 vCPUs (Intel Xeon).", "rev-vdW-DF2 search for a saddle and its ends in our DFT code, with the learned potential PET-MAD choosing the steps (78 atoms): 724 s on 16 vCPUs (AMD EPYC).", "rev-vdW-DF2 relaxation of a slab in our DFT code (64 atoms): 29 s on 16 vCPUs (AMD EPYC).", "rev-vdW-DF2 single point on a slab in our DFT code, with a search for lower electronic states, 3 runs (64 to 78 atoms): 20 to 473 s each on 16 vCPUs (AMD EPYC).", "r²SCAN+rVV10 single point on a slab in our DFT code, with a search for lower electronic states, 2 runs (64 to 78 atoms): 166 to 188 s each on 16 vCPUs (AMD EPYC).", "optB88-vdW single point on a slab in our DFT code, with a search for lower electronic states, 2 runs (64 to 78 atoms): 41 to 79 s each on 16 vCPUs (AMD EPYC).", "RPBE single point on a slab in our DFT code, with a search for lower electronic states, 2 runs (64 to 78 atoms): 45 to 110 s each on 16 vCPUs (AMD EPYC, Intel Xeon).", "searches for saddles and their ends with a learned potential, and not DFT (78 atoms): 14 s on one shared H100.", "rev-vdW-DF2 force constants of an adsorbate by finite differences in our DFT code, 3 runs (78 atoms): 429 to 650 s each on 16 vCPUs (AMD EPYC)."]}